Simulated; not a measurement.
{"formula": "BaZnSiO4", "space_group": "P6_3", "property": "relaxed structure and formation energy", "method": {"name": "r²SCAN", "program": "dft", "known_error": "On oxides and halides in our tests, it missed measured formation enthalpies by 0.07 eV per atom and volumes by 1% on average. Its competing phases and elements may have used any of our builds. Put on one zero, their energies agreed within 0.13 meV per atom in nine of ten, but about one magnetic run in fifty ended in another state."}, "notes": ["A learned potential took the relaxation's first steps, and DFT finished it. No distortion of lower symmetry was looked for, except any that an order of spins or orbitals brings, so the crystal may be unstable against one.", "The hull is built from a list of measured and predicted phases of these elements, in the same method. Most of those were relaxed by a learned potential and then loosely by DFT, which in a few left the potential's cell as it was.", "A label such as Ba1 counts that element's sites, in the structure's order.", "The formation energy is relative to bcc Ba, hcp Zn, diamond Si and O₂ molecules.", "Our list of phases has no other structure of this formula, so none was compared.", "The gap in r²SCAN is typically 20 to 30% too narrow, by our tests."], "values": {"formation_energy_eV_per_atom": -2.794, "energy_above_hull_meV_per_atom": 10, "cohesive_energy_eV_per_atom": 5.59, "band_gap_eV": 4.29, "gap_is_direct": false, "least_direct_gap_eV": 4.32, "density_g_per_cm3": 4.7, "volume_Å3_per_atom": 14.89, "magnetic_order": "none", "dimensions_of_bonding": 3, "is_polar": true, "nearest_neighbours_Å": {"Si–O": 1.63, "Zn–O": 1.94, "Ba–O": 2.71}, "neighbours": {"Ba1": "9 O (3 at 2.74, 3 at 2.92 and 3 at 3.01 Å)", "Ba2": "9 O (3 at 2.71, 3 at 3.01 and 3 at 3.03 Å)", "Ba3": "6 O at 2.73 Å [3 more O at 3.57 Å]", "Zn": "4 O (3 at 1.94 and 1 at 1.96 Å) [ZnO₄, with angles of 99 to 122°]", "Si": "4 O at 1.63 Å [SiO₄ tetrahedron, angles 106 to 112°]", "O1, O2, O3 and O4": "1 Si at 1.63 Å, 1 Zn at 1.94 to 1.96 Å (Si–O–Zn 122 to 151°) and 2 Ba at 2.71 to 3.03 Å"}, "shortest_distances_of_other_pairs_Å": {"Zn–Si": 3.12, "Ba–Zn": 3.42, "Ba–Si": 3.43}, "lowest_mixture_of_other_formulas": [{"formula": "Ba2ZnSi2O7", "space_group": "C2/c", "share_of_atoms": 0.857, "formation_energy_eV_per_atom": -2.999, "structure_is_from": "the Materials Project"}, {"formula": "ZnO", "space_group": "P6_3mc", "share_of_atoms": 0.143, "formation_energy_eV_per_atom": -1.636, "structure_is_from": "the Materials Project"}], "energy_above_that_mixture_meV_per_atom": 10}, "structure": {"cell": {"a": 9.097, "c": 8.727}, "sites": [["Ba", "2a", 0, 0, 0], ["Ba", "2b", "1/3", "2/3", 0.0291], ["Ba", "2b", "1/3", "2/3", 0.5301], ["Zn", "6c", 0.0107, 0.3299, 0.2171], ["Si", "6c", 0.0119, 0.3399, 0.8185], ["O", "6c", 0.0657, 0.3486, 0.9979], ["O", "6c", 0.0882, 0.2344, 0.7297], ["O", "6c", 0.0957, 0.5349, 0.757], ["O", "6c", 0.1945, 0.7616, 0.3009]], "relaxed_in": "r²SCAN", "before_relaxation": {"source": "a calculated one from the Materials Project", "space_group": "P6_3", "cell": {"a": 9.226, "c": 8.869}, "sites": [["Ba", "2a", 0, 0, 0], ["Ba", "2b", "1/3", "2/3", 0.0168], ["Ba", "2b", "1/3", "2/3", 0.5199], ["Zn", "6c", 0.0097, 0.3328, 0.2117], ["Si", "6c", 0.0116, 0.3387, 0.8124], ["O", "6c", 0.0608, 0.3494, 0.9921], ["O", "6c", 0.0901, 0.2332, 0.729], ["O", "6c", 0.0982, 0.5328, 0.7493], ["O", "6c", 0.1936, 0.7606, 0.2909]]}}, "notes_on_the_results": {"notes": ["Through their 9 O, Ba1 and Ba2 each share faces with 2 Ba, edges with 3 Zn and 3 Si, and corners with 3 Ba, 3 Zn and 3 Si. Through its 6 O, Ba3 shares faces with 2 Ba, and corners with 6 Zn and 6 Si. Through its 4 O, Zn shares edges with 2 Ba, and corners with 4 Ba and 4 Si. Through its 4 O, Si shares edges with 2 Ba, and corners with 4 Ba and 4 Zn.", "The relaxed crystal is itself among the listed phases, one from the Materials Project, and the Materials Project or the COD lists a sample in its space group.", "No moments survive from a start with parallel spins.", "The band gap is indirect, from a point near k = (0, 0, 0.2) to Γ. At their nearest, the two edges' k-points lie 0.14 Å⁻¹ apart. The least direct gap lies at a point near k = (0, 0, 0.03). Here k is in the reciprocal axes of the conventional cell."]}, "run_times": {"relaxation_and_ground_state": ["The learned potential PET-MAD, first guess at the structure, which DFT may not use (42 atoms): 24 s on 4 vCPUs (AMD EPYC).", "r²SCAN single point, 2 runs (42 atoms): 21 s (80 k-points) and 24 s (3×3×3 k-mesh, spin-polarised) on 16 vCPUs (AMD EPYC).", "r²SCAN relaxation (42 atoms, 3×3×3 k-mesh, 4 steps): 19 s on 16 vCPUs (AMD EPYC).", "r²SCAN single point with band energies, 3 runs (42 atoms, 3×3×3 k-mesh): from 19 s (bands at 6 k-points) to 38 s (bands at 47 k-points) on 16 vCPUs (AMD EPYC), summing to 79 s.", "Together these used 40 vCPU-minutes."]}}